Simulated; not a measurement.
{"step": "O2* → 2 O*", "face": "Rh(111)", "about": "Part of a network of reactions for the thermal atomic layer deposition of Rh on itself. The slab was cut from the crystal at rev-vdW-DF2's lattice (a = 3.811 Å), and is 6.6 Å thick, with its lowest 50% of atoms held. In rev-vdW-DF2's tests of this slab with Cl, CO and an adatom, a finer k-mesh than the energies' moved an energy of adsorption by up to 0.01 eV (0.6%), a wider cell (where the site was the same) by 0.04 eV (2.1%), and more held layers by 0.06 eV (3.0%), where the percentages are of those energies' mean size. The clean slab has no moment in rev-vdW-DF2, but r²SCAN+rVV10 has a magnetic state that is 3 meV an atom lower, which isn't used.", "method": "Plane-wave PAW DFT in our DFT code. rev-vdW-DF2 made the structures and vibrations, from starts that learned potentials proposed, and r²SCAN+rVV10, optB88-vdW and RPBE are single points on those structures. optB88-vdW is close kin to rev-vdW-DF2, so their agreement shows little, and RPBE has no dispersion, so it binds large fragments too weakly. A star marks what is adsorbed. Each fragment is alone in its cell on a clean face, where a film that grows is crowded and rough. Energies are electronic, with no zero-point energy unless they say so. The slab is Rh64, with its lowest 32 atoms held, in a cell of 1.01 nm² by 22.5 Å, with a dipole correction. Its k-mesh is 2×2 shifted for structures and 3×3 shifted for energies, which are extrapolated from a Gaussian smearing of 0.2 eV. Each energy had a search for lower electronic states. rev-vdW-DF2's also tested for a magnet, and the other methods have spin only where it found one. Wavenumbers are with the slab held still, so by the reduced mass the stretch of a bond to one of its atoms is too low, by up to about half where that atom is much the lighter. Reactants and products are each at their lowest found, and apart, from runs that aren't among those timed here. For a metal complex that any cycle doses, a whole silane, H2, O2, O3 and N2O, that is only among the forms in which it lands from the gas. Free molecules and solids were relaxed in rev-vdW-DF2 too, in cells and meshes of their own, and each method has one cutoff for them and the slab. Atoms count as bonded within 1.22 times the sum of their covalent radii plus 0.1 Å, and hollows of different stacking aren't told apart.", "search": "The learned potential PET-MAD began 18 scans and 40 guesses with the bonds half made, and refined the lowest, which it also tried at 24 other places. Another learned potential climbed from 32 copies of the lowest tops. DFT tried 3 of the lowest paths, and a lower one may exist. Moves between sites and conformers are taken to be faster than the step. One calculator jumped between all these structures, which is the likely cause of any warning on its trajectory's energy.", "known_errors": ["Against 15 barriers of small molecules on Ru, Rh, Ir and NiAl, derived from measurements (three are those of functionals that match molecular beams, one of them RPBE), the mean absolute error was 0.41 eV (46% of the mean size) in rev-vdW-DF2, 0.50 (55%) in r²SCAN+rVV10, 0.35 (39%) in optB88-vdW and 0.16 (18%) in RPBE. On average rev-vdW-DF2 put the 7 from the gas 0.56 eV (77%) too low, the 5 splittings on the surface 0.29 eV (31%) too low and the 3 recombinations 0.28 eV (22%) too high. In rev-vdW-DF2, 29 differences between them of over 0.2 eV (0.87 on average) were 58% off, and 86% had the right sign. So rev-vdW-DF2 missed our pass mark (0.2 eV and 25%, with differences under 50% off and 85% right in sign). RPBE met it. Trends between faces are barely tested. No measured case had a halogen, a precursor or a large ligand, or was on Mo or a silicide.", "A random 162 steps were searched again on PET-MAD alone, about three times as hard and from another seed. In rev-vdW-DF2 its top was over 0.1 eV lower (about 14% of a typical barrier) in 24, and that much higher in 11. Only 10 of the lower ones were converged saddles that lead to the products, and those were at most 0.5 eV lower.", "As a test of the program alone, VASP made r²SCAN+rVV10 single points on the same structures for 1099 steps of smaller fragments without spin. Its barriers differed from our DFT code's by a mean 0.004 eV (0.6% of their mean size), and by at most 0.03."], "outcome": "The top is a saddle that was converged on DFT's forces, with a negative curvature along its mode. DFT relaxations from its two sides gave the structures before and after it. Those could stop at 0.05 eV/Å, so either may be a shelf and no true minimum.", "top_above_the_reactants_eV": {"rev-vdW-DF2": 0.09, "r²SCAN+rVV10": 0.15, "optB88-vdW": 0.08, "RPBE": 0.11, "range": "0.07 eV, 65% of their mean size (0.07 eV without RPBE)"}, "top_above_the_free_molecule_eV": {"rev-vdW-DF2": -1.61, "r²SCAN+rVV10": -1.56, "optB88-vdW": -1.66, "RPBE": -0.81, "range": "0.85 eV, 60% of their mean size (0.10 eV without RPBE)", "signs": "agree"}, "reaction_energy_eV": {"rev-vdW-DF2": -2.72, "r²SCAN+rVV10": -2.93, "optB88-vdW": -2.72, "RPBE": -2.58, "range": "0.35 eV, 13% of their mean size (0.21 eV without RPBE)", "signs": "agree"}, "rates": {"about": "By transition-state theory, at kT/h over the highest in free energy of the top and the two sides, with no tunnelling, diffusion or count of equivalent paths. Where two fragments meet, a constant is per site, and is to be multiplied by both coverages. The adsorbate's atoms vibrate harmonically on a rigid slab, with imaginary modes and those under 50 cm⁻¹ raised to that, which understates the entropy of what is loosely bound.", "°C": [200, 300, 400], "forward": {"rev-vdW-DF2_zero_point_change_to_the_top_eV": -0.03, "rev-vdW-DF2_prefactor_over_the_top_at_300_°C_per_s": "8.1e+12", "log10_rate_constant_per_s": {"rev-vdW-DF2": [12.3, 12.4, 12.5], "r²SCAN+rVV10": [11.6, 11.9, 12.0], "optB88-vdW": [12.4, 12.5, 12.6], "RPBE": [12.0, 12.2, 12.3], "range": [0.8, 0.6, 0.6], "range_without_RPBE": [0.8, 0.6, 0.6]}}, "backward": {"rev-vdW-DF2_zero_point_change_to_the_top_eV": -0.04, "rev-vdW-DF2_prefactor_over_the_top_at_300_°C_per_s": "2.0e+13", "log10_rate_constant_per_s": {"rev-vdW-DF2": [-16.2, -11.0, -7.4], "r²SCAN+rVV10": [-19.1, -13.4, -9.4], "optB88-vdW": [-16.1, -10.9, -7.3], "RPBE": [-15.0, -10.0, -6.5], "range": [4.1, 3.4, 2.9], "range_without_RPBE": [3.0, 2.5, 2.1]}}, "from_the_gas": {"about": "Of an ideal gas that is trapped at every collision, and then either leaves or takes this step, on 15 sites a nm².", "collisions_per_site_and_s_at_10_Pa": [14000.0, 13000.0, 12000.0], "log10_chance_per_collision": {"rev-vdW-DF2": [0.0, 0.0, 0.0], "r²SCAN+rVV10": [0.0, 0.0, 0.0], "optB88-vdW": [0.0, 0.0, 0.0], "RPBE": [0.0, 0.0, 0.0], "range": [0.0, 0.0, 0.0], "range_without_RPBE": [0.0, 0.0, 0.0]}}}, "in_rev-vdW-DF2": {"apart": {"O2*": "O to 2 Rh; O to 1 Rh", "O*": "O to 3 Rh"}, "along_the_path": {"before": {"eV_against_the_top_on_the_structures_mesh": -0.07, "parting_O1–O2_Å": 1.43, "bonded": "O to 2 Rh; O to 1 Rh"}, "top": {"eV_against_the_top_on_the_structures_mesh": 0.0, "parting_O1–O2_Å": 1.65, "bonded": "O to 2 Rh; O to 1 Rh"}, "after": {"eV_against_the_top_on_the_structures_mesh": -2.66, "parting_O1–O2_Å": 2.92, "bonded": "O to 3 Rh (×2)"}}, "at_the_top": {"bonds_to_the_slab_Å": {"O1–Rh(s)": [2.01, 2.03], "O2–Rh(s)": [1.87]}, "bader_charge_e": -0.88, "bader_charges_e": {"O1": -0.47, "O2": -0.41}, "work_function_eV": {"clean": 5.43, "with_it": 5.72}, "d_band_centre_of_the_bonded_atoms_when_clean_eV": -1.77, "largest_move_of_a_slab_atom_Å": 0.12, "wavenumbers_cm-1": "409i 136 236 277 472 551", "structure_Å": "O1 0.00 0.00 1.58; O2 0.03 1.63 1.85; Rh(s) 1.35 -0.13 0.08; Rh(s) -1.34 -0.12 0.08; Rh(s) 0.00 2.27 0.10"}}, "run_times": ["a search for a fragment's poses with the learned potential PET-MAD (66 atoms): 126 s on 16 vCPUs (AMD EPYC).", "a search for a step's saddles with the learned potential PET-MAD (66 atoms): 215 s on 16 vCPUs (AMD EPYC).", "rev-vdW-DF2 search for a saddle and its ends in our DFT code, with the learned potential PET-MAD choosing the steps (66 atoms): 925 s on 16 vCPUs (AMD EPYC).", "rev-vdW-DF2 relaxation of a slab in our DFT code (64 atoms): 27 s on 16 vCPUs (AMD EPYC).", "rev-vdW-DF2 single point on a slab in our DFT code, with a search for lower electronic states, 3 runs (64 to 66 atoms): 21 to 291 s each on 16 vCPUs (AMD EPYC).", "r²SCAN+rVV10 single point on a slab in our DFT code, with a search for lower electronic states, 2 runs (64 to 66 atoms): 103 to 114 s each on 16 vCPUs (AMD EPYC).", "optB88-vdW single point on a slab in our DFT code, with a search for lower electronic states, 2 runs (64 to 66 atoms): 41 to 43 s each on 16 vCPUs (AMD EPYC).", "RPBE single point on a slab in our DFT code, with a search for lower electronic states, 2 runs (64 to 66 atoms): 26 to 31 s each on 16 vCPUs (AMD EPYC).", "searches for saddles and their ends with a learned potential, and not DFT (66 atoms): 10 s on one shared H100.", "rev-vdW-DF2 force constants of an adsorbate by finite differences in our DFT code (66 atoms): 124 s on 16 vCPUs (AMD EPYC)."]}